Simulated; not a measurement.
{"formula": "SrSnSi3O9", "space_group": "P-6c2", "property": "point defect", "of": {"defect": "interstitial H"}, "method": {"name": "r²SCAN supercell at one k-point, searched from several starting structures in PBEsol, corrected for its size, and set against HSE06's band edges", "program": "VASP 6.6.1, with our DFT code for the band edges and the permittivity, and pydefect 0.10.1 for the correction"}, "notes": ["Charges from +1 to −1 were calculated, in a supercell of 84 atoms whose images lie 9.9 Å apart. There, at one mean-value k-point, away from Γ, VASP relaxed twelve defect structures with PBEsol, and then, with r²SCAN, the best at each charge that the defect held. A relaxation stops, often at its first step in the second functional, once it is predicted to gain under 4 meV more in the first or 8 meV in the second, and that gain is counted. One that runs out of steps may have up to 50 meV left. The size correction (after Kumagai and Oba) uses a static permittivity of 7.2 to 7.6 by axis.", "Only its likeliest places were calculated, so a lower one may have been missed. Only the nearest neighbours are listed, so longer bonds may be left out. HSE06 often makes so wide a gap too narrow, by a few tenths of an eV or, in the widest, by over 2 eV, so levels may lie further from one edge or both than is given, and one just inside the true gap may be missed. The edges' error also passes into the formation energies of charged states, and of those with a shallow or localised carrier.", "The remaining notes are on the crystal's structure and ground state.", "The gap in r²SCAN is typically 20 to 30% too narrow, by our tests."], "caution": "Some of these results are doubtful; see the notes after them.", "structure": {"cell": {"a": 6.614, "c": 9.902}, "sites": [["Sr", "2a", 0, 0, 0], ["Sn", "2c", "1/3", "2/3", 0], ["Si", "6k", 0.4379, 0.0497, 0.25], ["O", "6k", 0.4157, 0.2852, 0.25], ["O", "12l", 0.0873, 0.3969, 0.1135]], "relaxed_in": "r²SCAN", "starting_structure": "a guess, made by putting other elements into another crystal's structure, and relaxing or resizing it with learned potentials"}, "values": {"host_band_gap_eV": 5.73, "stable_charges": null, "transition_levels": [{"charges": "+1/0", "above_valence_band_eV": null, "below_conduction_band_eV": null}, {"charges": "0/-1", "above_valence_band_eV": null, "below_conduction_band_eV": null}], "formation_energy_with_fermi_level_at_valence_band_top_eV": {"+1": -2.05, "0": null, "-1": 6.51}, "formation_energy_with_fermi_level_in_mid_gap_eV": 0.82, "growth_for_these_energies": {"favours_the_defect": "most", "chemical_potentials_from_elements_at_0_K_eV": {"H": -0.71}, "in_equilibrium_with": ["H₂ gas at 1000 K and 1 bar"]}, "unpaired_electrons": {"+1": 0, "0": 1, "-1": 0}}, "ground_state": {"method": "r²SCAN", "program": "our DFT code", "energy_above_hull_meV_per_atom": 0, "magnetic_order": "none"}, "notes_on_the_results": {"notes": ["Aligned by the mean electrostatic potential, HSE06's valence-band top lies 0.86 eV below r²SCAN's, and its conduction-band bottom 0.28 eV above r²SCAN's, whose gap is 4.59 eV with the supercell's settings. These values leave out spin–orbit coupling, which hardly changes the ground state's gap. Unless it is said below, a deep level stays put while those edges move, so its depth changes by that edge's shift.", "The charges' crossing (+1/−1) lies 4.28 eV above the valence-band top.", "At a charge of +1, it has 1 O at 1.05 Å. At a charge of −1, it has 2 Sr at 2.27 Å, 3 O at 2.52 Å and 3 Si at 2.71 Å. At a charge of 0 the defect has the localised electron. 47% of its orbital is on one Sn, with 43% in all on five O nearby. The Sn's 6 bonds to O, of 2.01 to 2.23 Å, lengthen by between 0.04 and 0.44 Å.", "The following capture's numbers are only for information, and aren't settled, since the energy of one of its two charges isn't. At a charge of 0 the defect can capture a hole from the valence-band top, which frees 4.12 eV. The atoms then move, by 4.5 amu^½ Å in mass-weighted distance, and give 1.94 eV to phonons, so the emission peaks at 2.18 eV. Of that relaxation, 0.40 eV is the correction for the cell's size, mostly for the ions' polarisation beyond it. The motion and its forces are only those within the cell. By the forces that set off that motion, the phonons' mean energy is 64 meV, and so the Huang–Rhys factor is 30. That makes the band 0.83 eV wide at half its height in the cold, and 0.90 eV at 300 K. The two states' parabolas cross 0.61 eV up, which is the classical barrier to capture without light. Any error in HSE06's gap passes into these energies.", "At a charge of 0 the electron is loosely trapped. In our tests such ones came out up to 1.1 eV deeper than in HSE06, so that charge's energy and levels aren't settled.", "These numbers aren't settled, and are only for information. The charges that came out stable are +1, 0 and −1. With the Fermi level at the valence-band top, the formation energy came out at 2.07 eV at a charge of 0. A localised carrier's energy is from an orbital of the distorted cell without it, and moves with its band edge from r²SCAN to HSE06. Counted from the valence-band top, the runs put the level (+1/0) at 4.12 eV and the level (0/−1) at 4.44 eV.", "H₂ is taken as no richer than at 1000 K and 1 bar, and all else is at 0 K. Steam and hydrogen's other gaseous compounds are counted only as solids at 0 K, so in a crystal that hydrogen reduces easily the true formation energy is higher. With the Fermi level less than 2.05 eV above the valence-band top its energy is below zero, so it would form until it had pushed the Fermi level back."], "on_the_method": {"known_error": "This sort of defect wasn't checked systematically, but donors' levels deeper than 0.1 eV were 0.4 eV from measured ones on average, and anion vacancies' 0.6 eV; formation energies were 0.5 eV off for Schottky and Frenkel pairs, nearly all in halides, and a like calculation of neutral oxygen vacancies was 0.8 eV off."}}, "run_times": {"this_property": ["Our DFT code, r²SCAN single point (28 atoms, 48 k-points): 28 s on 4 vCPUs (Intel Xeon).", "Our DFT code, HSE06 single point with band energies (28 atoms, 18 k-points, bands at 1 k-point): 35 s on 16 vCPUs (AMD EPYC).", "Our DFT code, r²SCAN single point with band energies (28 atoms, 75 k-points, bands at 4 k-points): 21 s on 4 vCPUs (Intel Xeon).", "Our DFT code, r²SCAN DFPT Γ-point phonons, permittivity and Born charges with their ground state (28 atoms, 48 k-points, further k-points of its own for the field's response): 81 s on 16 vCPUs (AMD EPYC).", "pydefect, finite-size charge corrections, 16 runs: 2 to 3 s each on 4 vCPUs (AMD EPYC), summing to 38 s.", "Its runs, timed or not, include those on the perfect crystal, and any on an element, but not those behind its hull of competing phases."]}}